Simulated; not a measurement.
{"subject": "Diffusion of one Ir adatom on Cu(110) under 1.5% of biaxial tension", "series": ["Adatoms on Cu(110) under 1.5% of biaxial tension, in which the adatom changes", "Ir adatoms on Cu(110), under strain, in which the biaxial strain changes"], "substrate": "The cell has Cu₈₄ and one adatom, in 10.22 × 10.84 Å at 90°, and is 23.1 Å high. It was cut from the fcc crystal (a = 3.561 Å in r²SCAN+rVV10), with close-packed rows along x, and its lowest 36 atoms are held. The clean slab was relaxed in each semilocal method, also from one random shake, which found nothing lower by over 0.02 eV. No other reconstruction was tried, whatever the real face does.", "method": {"r²SCAN+rVV10": "Plane-wave PAW in the DFT code, with a cutoff of 570 eV (the middle of a smooth one), 3 × 3 k-points centred on Γ, Gaussian smearing of 0.15 eV extrapolated to zero, and a dipole correction. Spin is collinear, with a free moment. Each site and saddle is converged to 0.03 eV/Å on DFT's own forces, and each saddle's DFT curvature along its path is negative or nearly zero, unless a doubt says otherwise. Forces had an SCF tolerance of 1e-6 eV an atom, which is looser than the default. Each energy had the default, and the program's search for lower electronic states.", "PBEsol": "Converged in the same way at its own lattice constant (+0.1%), with a cutoff of 420 eV. Its points began at r²SCAN+rVV10's, and it had no search of its own for other sites or paths.", "RPBE": "Converged in the same way at its own lattice constant (+3.2%), with a cutoff of 420 eV. Its points began at r²SCAN+rVV10's, and it had no search of its own for other sites or paths.", "search": "The learned potential PET-MAD-S v1.6.0, corrected to this case's 16 r²SCAN+rVV10 points, proposed the structures. From 7 unlike places it found 1 site and traced 2 paths between sites, and 2 exchanges with one surface atom, of which DFT followed the lowest if it came within about 0.6 eV of the hops. Every energy here is DFT's, but which sites a saddle joins, and the stability of each point in other directions, rest on that corrected potential.", "left_out": "The energies have no zero-point or thermal part, and no spin–orbit coupling. The cell is neutral, and the surface has no defects but those named."}, "known_errors": ["No measurement on a strained, capped, alloyed or partly covered metal was compared. Against 87 measured barriers on flat faces, mostly of metals, r²SCAN+rVV10's median error is 26% (0.08 eV), more often too high than too low, which misses our mark of 20%. Between cases that share an adatom or a substrate and differ by over 0.1 eV, it has the right order in 169 of 186 pairs, with a mean error of 47% of the mean difference. The measurements have errors too, and those of different laboratories sometimes differ severalfold. On the 67 that all three have, the median errors are 25% in r²SCAN+rVV10, 26% in PBEsol and 19% in RPBE.", "Against 26 measured adsorption energies of metal atoms, nearly all on metals, r²SCAN+rVV10's median error is 26% (0.53 eV; always guessing the measured median gives 15%), and it binds too strongly in 21. That misses our mark of 10%.", "A harder search from other starts, begun on another potential, was made for 24 random cases of this sort. It changed none of 31 barriers by over 0.03 eV, and 2 more had a value in only one of the searches. Rearranged structures are only met by chance, and it met one over 0.1 eV below the usual search's lowest in 1 of those cases. In one its lowest site was 1.6 eV (20%) higher.", "In 15 random cases on flat metals, two more layers with a finer k-mesh and more vacuum changed barriers by a mean of 0.01 eV (2% of their mean size) and at most 0.03 eV, and adsorption energies by a mean of 0.04 eV (1% or less of their mean size) and at most 0.14 eV. In 1 case the larger cell gave no barrier. In one more the two cells' lowest sites were unlike structures, 2.8 eV apart.", "In 11 random cases on flat metals, a wider cell changed barriers by a mean of 0.01 eV (3% of their mean size) and at most 0.07 eV, and adsorption energies by a mean of 0.04 eV (1% of their mean size) and at most 0.11 eV. In one more the two cells' lowest sites were unlike structures, 1.1 eV apart."], "meanings": "An adsorption energy is from the clean slab and the free atom, and is negative where the atom binds. A barrier for hopping is the highest saddle on the lowest route that was found from the adatom's lowest site to a copy of it, less that site's energy. A structure counts as rearranged, and not as a site, if an atom of the slab has left its place, or if the adatom lies over 2 Å below where it would touch the slab from above (by covalent radii). In an exchange the adatom takes a surface atom's place, and that atom becomes the adatom. Its barrier also counts from the lowest site.", "doubts": ["Some of these results are doubtful; see the notes after them."], "energies_eV": {"barrier for hopping, in the easiest direction": {"r²SCAN+rVV10": 0.536, "PBEsol": 0.542, "RPBE": 0.481}, "barrier for hopping, in any other direction": {"r²SCAN+rVV10": 2.349, "PBEsol": 2.361, "RPBE": 1.978}, "barrier for exchange with a surface atom": {"r²SCAN+rVV10": 0.314, "PBEsol": 0.321, "RPBE": 0.281}, "adsorption energy": {"r²SCAN+rVV10": -5.581, "PBEsol": -6.315, "RPBE": -4.781}, "adsorption energy in the rearranged structure": {"r²SCAN+rVV10": -6.253}}, "agreement_between_methods": ["The barrier for hopping spans 0.061 eV among these 3 methods, or 12% of their mean size.", "The adsorption energy spans 1.534 eV among these 3 methods, or 28% of their mean size.", "Of the easiest hop and exchange, exchange is lower in r²SCAN+rVV10, PBEsol and RPBE.", "They agree on the sign of each energy that more than one of them gives."], "rates_per_second": {"about": "At 25, 100, 250 and 400 °C, for crossing one copy of that saddle from the site that its barrier counts from, by transition-state theory with no tunnelling or recrossing. Every method takes r²SCAN+rVV10's prefactors, which treat the adatom alone, on a held slab, as a quantum harmonic oscillator. The prefactors haven't been checked against measurements, and an error of 0.1 eV in a barrier changes a rate 49-fold at 25 °C and 5.6-fold at 400 °C.", "hopping, in the easiest direction": {"prefactor": "2.0e12, 2.0e12, 2.0e12, 2.0e12 (from vibrations of 2.3, 3.5 and 4.1 THz at the site, and 4.0 and 4.1 THz across the saddle)", "r²SCAN+rVV10": "1.8e3, 1.2e5, 1.4e7, 2.0e8", "PBEsol": "1.4e3, 9.7e4, 1.2e7, 1.8e8", "RPBE": "1.5e4, 6.4e5, 4.7e7, 5.1e8", "fastest_over_slowest": "11, 6.7, 3.9, 2.9"}, "hopping, in any other direction": {"prefactor": "2.0e12, 2.0e12, 2.0e12, 2.0e12 (from vibrations of 2.3, 3.5 and 4.1 THz at the site, and 3.9 and 4.3 THz across the saddle)", "r²SCAN+rVV10": "4.0e-28, 3.8e-20, 4.7e-11, 5.2e-6", "PBEsol": "2.5e-28, 2.6e-20, 3.6e-11, 4.2e-6", "RPBE": "7.4e-22, 3.9e-15, 1.8e-7, 3.1e-3", "fastest_over_slowest": "3.0e6, 1.5e5, 4.9e3, 7.4e2"}, "exchange with a surface atom": {"prefactor": "2.0e12, 2.0e12, 2.0e12, 2.0e12 (assumed to be that for hopping in the easiest direction, so these rates may be tenfold off or more)", "r²SCAN+rVV10": "1.0e7, 1.2e8, 1.9e9, 9.0e9", "PBEsol": "7.6e6, 9.3e7, 1.6e9, 8.0e9", "RPBE": "3.6e7, 3.2e8, 4.0e9, 1.6e10", "fastest_over_slowest": "4.7, 3.5, 2.4, 2"}}, "routes_in_r²SCAN+rVV10": {"barrier for hopping, in the easiest direction": "The route runs along the close-packed rows. On the corrected potential the route has 1 move, of 2.6 Å, and advances by (-2.6, 0.0) Å.", "barrier for hopping, in any other direction": "The route runs across the close-packed rows. On the corrected potential the route has 1 move, of 3.6 Å, and advances by (0.0, -3.6) Å.", "barrier for exchange with a surface atom": "On the corrected potential the Cu atom that is pushed out ends 4.4 Å from where the adatom was, across the close-packed rows."}, "sites_and_saddles_in_r²SCAN+rVV10": {"lowest site": {"place": "a hollow of the trough", "nearest_neighbours_A": "1 Cu at 2.40, 4 Cu at 2.47", "height_over_the_clean_slab's_outermost_atom_A": 1.14, "most_displaced_atom_of_the_slab": "Cu, by 0.16 Å", "adatom's_Bader_charge_e": -0.56, "adatom's_Hirshfeld_moment_muB": 0.28, "cell's_moment_muB": 0.32, "change_in_the_work_function_eV": 0.05, "atoms_around_the_adatom_A": "Ir 0.00 0.00 0.00; Cu 0.00 0.00 -2.40; Cu 1.29 1.81 -1.08; Cu -1.29 1.81 -1.08; Cu -1.29 -1.81 -1.08; Cu 1.29 -1.81 -1.08; Cu 2.56 0.00 -2.22; Cu -2.56 0.00 -2.22; Cu 1.28 -1.83 -3.54; Cu -1.28 -1.83 -3.54; Cu 1.28 1.83 -3.54; Cu -1.28 1.83 -3.54"}, "saddle of the hop in the easiest direction": {"energy_over_the_lowest_site_eV": 0.536, "place": "a long bridge, in the trough", "nearest_neighbours_A": "2 Cu at 2.36, 2 Cu at 2.49", "height_over_the_clean_slab's_outermost_atom_A": 1.04, "most_displaced_atom_of_the_slab": "Cu, by 0.31 Å", "adatom's_Bader_charge_e": -0.57, "adatom's_Hirshfeld_moment_muB": 0.0, "change_in_the_work_function_eV": 0.04, "adatom's_rough_share_of_the_motion_along_the_path": 0.76, "atoms_around_the_adatom_A": "Ir 0.00 0.00 0.00; Cu 0.00 2.12 -1.04; Cu 0.00 -2.11 -1.04; Cu 1.24 0.00 -2.15; Cu -1.24 0.00 -2.15; Cu -2.48 1.76 -0.96; Cu 2.48 -1.76 -0.96; Cu 2.48 1.76 -0.96; Cu -2.48 -1.76 -0.96; Cu 0.00 1.84 -3.46; Cu 0.00 -1.84 -3.46"}, "saddle of the hop in another direction": {"energy_over_the_lowest_site_eV": 2.349, "place": "a short bridge, on a row", "nearest_neighbours_A": "2 Cu at 2.26", "height_over_the_clean_slab's_outermost_atom_A": 1.41, "most_displaced_atom_of_the_slab": "Cu, by 0.43 Å", "adatom's_Bader_charge_e": -0.41, "adatom's_Hirshfeld_moment_muB": 1.09, "cell's_moment_muB": 1.21, "change_in_the_work_function_eV": -0.03, "adatom's_rough_share_of_the_motion_along_the_path": 0.93, "atoms_around_the_adatom_A": "Ir 0.00 0.00 0.00; Cu -1.70 0.00 -1.50; Cu 1.70 0.00 -1.50; Cu 0.00 1.66 -2.30; Cu 0.00 -1.66 -2.30; Cu -1.28 0.00 -3.84; Cu 1.28 0.00 -3.84; Cu -1.27 -3.60 -1.39; Cu 1.27 -3.60 -1.39; Cu 1.27 3.60 -1.39; Cu -1.27 3.60 -1.39; Cu 2.61 -1.88 -2.57; Cu 2.61 1.88 -2.57; Cu -2.61 -1.88 -2.57; Cu -2.61 1.88 -2.57"}, "saddle of the exchange": {"energy_over_the_lowest_site_eV": 0.314, "nearest_neighbours_A": "1 Cu at 2.36, 1 Cu at 2.42, 1 Cu at 2.44, 1 Cu at 2.52, 1 Cu at 2.54", "height_over_the_clean_slab's_outermost_atom_A": 0.84, "most_displaced_atom_of_the_slab": "Cu, by 0.94 Å, with its neighbours 1 Cu at 2.35, 1 Cu at 2.37, 1 Ir at 2.42, 1 Cu at 2.55, 1 Cu at 2.65, 1 Cu at 2.73 Å", "adatom's_Bader_charge_e": -0.59, "adatom's_Hirshfeld_moment_muB": 0.0, "change_in_the_work_function_eV": 0.13, "adatom's_rough_share_of_the_motion_along_the_path": 0.39, "atoms_around_the_adatom_A": "Ir 0.00 0.00 0.00; Cu 0.82 0.32 -2.19; Cu -0.54 -2.33 -0.38; Cu -0.57 2.24 -0.80; Cu 1.92 -1.43 -0.79; Cu -1.71 0.28 -1.86; Cu 1.94 1.94 -0.75; Cu -2.94 -1.55 -0.78; Cu -0.49 -1.55 -3.17; Cu -3.07 2.13 -0.81; Cu 3.36 0.28 -1.96; Cu -0.49 2.15 -3.25; Cu 0.84 -3.36 -2.01; Cu 2.08 -1.53 -3.25"}, "end of the exchange": {"nearest_neighbours_A": "1 Cu at 2.47, 1 Cu at 2.48, 1 Cu at 2.50, 1 Cu at 2.52, 1 Cu at 2.53, 1 Cu at 2.54, 1 Cu at 2.55, 1 Cu at 2.57", "height_over_the_clean_slab's_outermost_atom_A": 0.03, "most_displaced_atom_of_the_slab": "Cu, by 2.51 Å, with its neighbours 1 Cu at 2.36, 1 Cu at 2.46, 1 Cu at 2.47, 1 Cu at 2.48, 1 Ir at 2.48 Å", "place": "in the place of the atom that it pushed out", "adatom's_Bader_charge_e": -0.61, "adatom's_Hirshfeld_moment_muB": 0.0, "change_in_the_work_function_eV": 0.05, "atoms_around_the_adatom_A": "Ir 0.00 0.00 0.00; Cu 0.00 0.04 -2.47; Cu 1.30 -1.79 1.11; Cu -1.29 -1.82 -1.13; Cu 1.28 1.85 -1.13; Cu -1.28 1.87 -1.12; Cu -2.54 0.03 0.02; Cu 1.29 -1.81 -1.25; Cu 2.57 0.05 0.04; Cu -2.56 0.03 -2.42; Cu 2.57 0.04 -2.42; Cu 0.02 -3.61 0.02; Cu 0.00 3.66 -0.02"}}, "clean_surface": {"work_function_eV": {"r²SCAN+rVV10": 4.48, "PBEsol": 4.52, "RPBE": 4.22}, "top_layer's_d_band_centre_from_the_Fermi_level_eV": {"r²SCAN+rVV10": {"Cu": -2.39}}}, "free_atom": {"moment_muB": {"r²SCAN+rVV10": 3.0, "PBEsol": 3.0, "RPBE": 3.0}}, "notes_on_the_results": {"doubts": ["The search met a structure in which the atom has gone beneath the surface, or displaced or reacted with its atoms, and which is 0.67 eV lower in r²SCAN+rVV10. So any barriers are those of a metastable adatom. In r²SCAN+rVV10 that structure is the exchange's end."]}, "run_times": ["r²SCAN+rVV10 relaxation of a bulk metal in the DFT code (1 atoms): 8 s on 8 vCPUs (AMD EPYC).", "r²SCAN+rVV10 relaxation of a clean slab (84 atoms): 419 s on 16 vCPUs (AMD EPYC).", "search for sites and paths on the learned potential PET-MAD-S v1.6.0 (85 atoms): 369 s on 8 vCPUs (AMD EPYC).", "r²SCAN+rVV10 single points that steer the search in the DFT code, 4 runs (85 atoms): 457 to 1,080 s each on 16 vCPUs (Intel Xeon, Intel Xeon 6975P-C, Intel Xeon Platinum 8488C).", "search for sites and paths on the learned potential PET-MAD-S v1.6.0, corrected to the DFT points so far, 2 runs (85 atoms): 477 to 478 s each on 8 vCPUs (AMD EPYC).", "r²SCAN+rVV10 points that settle a minimum, and its search for lower states, in the DFT code, 2 runs (85 atoms): 1,607 to 2,235 s each on 16 vCPUs (Intel Xeon, Intel Xeon 6975P-C).", "r²SCAN+rVV10 points that settle a saddle, and its search for lower states, in the DFT code, 3 runs (85 atoms): 1,230 to 5,797 s each on 16 vCPUs (AMD EPYC, Intel Xeon).", "r²SCAN+rVV10 single point of a clean slab, with the search for lower states, in the DFT code (84 atoms): 1,222 s on 16 vCPUs (Intel Xeon).", "r²SCAN+rVV10 states of a free atom in the DFT code (1 atoms): 242 s on 8 vCPUs (AMD EPYC).", "r²SCAN+rVV10 single points for the adatom's vibrations in the DFT code, 3 runs (85 atoms): 518 to 1,955 s each on 16 vCPUs (AMD EPYC, Intel Xeon 6975P-C).", "PBEsol relaxation of a bulk metal in the DFT code (1 atoms): 7 s on 8 vCPUs (AMD EPYC).", "PBEsol relaxation of a clean slab, 2 runs (84 atoms): 74 to 905 s each on 16 vCPUs (Intel Xeon).", "PBEsol single point of a clean slab, with the search for lower states, in the DFT code (84 atoms): 479 s on 16 vCPUs (AMD EPYC).", "PBEsol states of a free atom in the DFT code (1 atoms): 30 s on 8 vCPUs (AMD EPYC).", "PBEsol points that settle a minimum, and its search for lower states, in the DFT code (85 atoms): 632 s on 16 vCPUs (Intel Xeon 6975P-C).", "PBEsol points that settle a saddle, and its search for lower states, in the DFT code, 3 runs (85 atoms): 590 to 900 s each on 16 vCPUs (AMD EPYC, Intel Xeon).", "RPBE relaxation of a bulk metal in the DFT code (1 atoms): 6 s on 8 vCPUs (AMD EPYC).", "RPBE relaxation of a clean slab, 2 runs (84 atoms): 24 to 613 s each on 16 vCPUs (Intel Xeon).", "RPBE single point of a clean slab, with the search for lower states, in the DFT code (84 atoms): 561 s on 16 vCPUs (Intel Xeon).", "RPBE states of a free atom in the DFT code (1 atoms): 49 s on 8 vCPUs (AMD EPYC).", "RPBE points that settle a minimum, and its search for lower states, in the DFT code (85 atoms): 984 s on 16 vCPUs (Intel Xeon).", "RPBE points that settle a saddle, and its search for lower states, in the DFT code, 3 runs (85 atoms): 876 to 1,120 s each on 16 vCPUs (AMD EPYC, Intel Xeon 6975P-C)."]}